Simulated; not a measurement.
{"subject": "A step of wet etching: the Si–N bond of Si(NH₂)F₂–NHSiH₃, attacked in water by water, helped by NH₃, with 3 further water molecules", "context": "The cluster is a free molecule that stands for one site of silicon nitride, with no lattice to hold it. The etchant is met in ammonia and the SC-1 clean. Clusters and etchants are crossed systematically, so this needn't be a workable etch, and one step's rate isn't a film's etch rate.", "cluster_smiles": "N[Si:1](F)(F)[NH:2][SiH3]", "etchant_smiles": "[OH2:3].N", "numbered_atoms": "1 is the centre, 2 leaves it, and 3 or an atom like it attacks. Protons on N, O, S and halogens are free to move, so the names are of the starting forms.", "total_charge": 0, "method": {"search": "A learned potential (OrbMol-v2), with a correction for the solvent that we fitted to DFT, searched at random for the complexes, intermediates and saddles, with protons passing directly or by way of the other molecules. It kept only paths on which the named etchant breaks the named bond, though a water may bind the centre too, and which leave the cluster's other bonds whole. So an attack by another of the molecules, on another bond or on a capping group may be faster. Most of that search ran on a quicker network that we taught to copy the potential, which then refined the lowest. All structures are closed shells, so no path by way of radicals, or of the solid's own electrons and holes, was searched.", "structures_and_vibrations": "B3LYP-D4 in PySCF, in a C-PCM continuum of water with SMD's radii (but at least 2 Å for metals), then converged the lowest candidates, followed each saddle downhill to both its ends by relaxations in short steps, and gave the vibrations, by differences of its forces. Its basis is def2-SVP on H to F, and def2-TZVP on heavier atoms without the main groups' f functions, with diffuse functions on N, chalcogens and halogens. Every structure, vibration and energy here is from DFT or beyond. ", "energies": "Final energies are single points by PySCF, in the def2-TZVPD basis with density fitting, in SMD's continuum of water at 25 °C, with SMD18's radii for Br and I and at least 2 Å for each metal. Elements past Kr have def2's scalar-relativistic core potentials, and there is no other relativity, no spin–orbit coupling and no counterpoise correction. The second continuum is C-PCM, with 1.2 times the van der Waals radii (1.32 Å for H, and at least 2.4 Å for metals) and no surface tensions. The values in a vacuum are on the same structures. There most ions with two or more negative charges don't bind their last electrons, which only the basis holds in. CCSD(T) is a composite estimate of its basis limit in a vacuum, with ωB97M-V's solvation energy added: Hartree–Fock in quadruple zeta, MP2's correlation extrapolated from triple and quadruple zeta (both by PySCF), and Psi4's DLPNO-CCSD(T) less its local MP2 in triple zeta, with its normal cut-offs, but for a tight one on pairs and looser ones on triples. The bases are jun-cc-pV(n+d)Z for H, B to F and Al to Cl, cc-pwCVnZ for the d block, and aug-cc-pwCVnZ less its highest diffuse shell for the heavier p block, with core potentials from Cu on. The d block's outer cores and the heavier p block's d shells are correlated, and other cores are frozen. On 14 small reactions of ours, the local approximation was 0.014 eV (0.6% of their mean size) from canonical CCSD(T) on average, and at most 0.04 eV (3%), and bound every complex a little too weakly.", "charges_and_bond_orders": "Charges, Wiberg's bond orders (both in intrinsic atomic orbitals) and frontier levels are ωB97M-V's in SMD. Atoms are numbered by their lines in that point's own structure, and angles are in degrees.", "free_energies": "A free energy adds to each method's energy the zero-point and thermal terms of a rigid rotor and harmonic oscillator, with Grimme's free-rotor entropy for soft modes, at 1 mol/L. Each state is the lowest arrangement that was found for it, with no symmetry number or entropy of conformers, so values are for one bond. Changes of conformer and of hydrogen bonds, the moves of protons away from an intermediate's centre or within the reactants' and products' complexes, and a metal's uptake of water are all taken to be fast.", "barriers_and_rates": "The barrier is the largest rise in free energy along the path, from the separate reactants, their complex, or any intermediate that is reached before that rise's top. B3LYP-D4, with estimated thermal terms, judges which minima off the path are so reached. But where such a minimum seemed deep enough to raise the barrier, and its way in lay within about 30 kJ/mol of that top, ωB97M-V at 25 °C settles it for all methods. Every method's barrier is along the path that is lowest by ωB97M-V, which needn't be its own lowest. Rates are Eyring's, with no tunnelling or recrossing. The continuum is that of pure water at 25 °C at every temperature, which is a rough stand-in for a hot or concentrated bath, and its own entropy is counted in the energy. Bringing molecules together costs a gas's entropy here, so a barrier from the separate reactants probably grows too fast with temperature, by roughly 15 kJ/mol in 100 K, and these rates give no reliable activation energy."}, "known_errors": "These calculations missed their check against measurements, in every method. On 31 measured rates of molecules in water, ωB97M-V's barriers are 13 kJ/mol (17%) off on average, which is over a hundredfold in rate. It orders 49 of 53 clearly different pairs of molecules' rates rightly, but its differences are about as far off as the measured ones are large. Against 19 etch rates of Si, Ge and their compounds, each taken as one site's barrier, it's 27 kJ/mol (30%) off, and orders only 16 of 21 clear pairs rightly, so it doesn't predict selectivities. Its 22 activation energies are 30 kJ/mol (51%) too low on average. No molecule tested an oxidation, fluoride's attack on Si, or any bond of Si or Ge but Si–O, and nothing tested HfO₂, ZrO₂, a low-k film or any III–V compound but AlN. For Si–N bonds, ωB97M-V's barriers are 38 kJ/mol (40%) too low on average against six etch rates of silicon nitride, and they wrongly make it faster than silica in dilute HF. Water's own path also runs in such a bath, so a barrier above water's doesn't mean that this etchant slows the step. In our own tests, three new searches in place of the one, with an earlier and less thorough way of following them up, moved 102 barriers by 4 kJ/mol (6%) on average, 13 of them by over 10, and by at most 26. Converging and vibrating the structures again in a triple-zeta basis on every atom moved 21 smaller cases' barriers by 1.2 kJ/mol (1.4%) on average, and by at most 4. The forces leave out the grid's response. Adding it, on a finer grid, moved 34 structures' free energies by 0.3 kJ/mol on average (0.4% of a typical barrier), and by at most 3.", "separate_reactants": {"about": "The zero of every level is the cluster alone at 1 mol/L, and the etchant together with its waters at 1 mol/L, each in the continuum.", "cluster": {"centre": "Si2", "centre's_charge": 1.97, "centre's_neighbours": [{"atoms": "Si2–N5", "group": "NH(Si), which leaves", "length_ang": 1.686, "bond_order": 0.83, "charge": -1.21, "hydrogen_bonds_accepted": 0}, {"atoms": "Si2–N1", "group": "NH₂", "length_ang": 1.676, "bond_order": 0.87, "charge": -1.06, "hydrogen_bonds_accepted": 0, "angle_from_the_leaving_atom": 112}, {"atoms": "Si2–F3", "group": "F", "length_ang": 1.616, "bond_order": 0.62, "charge": -0.59, "hydrogen_bonds_accepted": 0, "angle_from_the_leaving_atom": 107}, {"atoms": "Si2–F4", "group": "F", "length_ang": 1.615, "bond_order": 0.62, "charge": -0.59, "hydrogen_bonds_accepted": 0, "angle_from_the_leaving_atom": 114}], "highest_filled_eV": -10.246, "lowest_empty_eV": 0.798}, "etchant_with_its_waters": {"molecules": "NH₃ + 4 H₂O", "highest_filled_eV": -10.638, "imaginary_modes_counted_as_real_per_cm": ["34i"]}}, "mechanism": "associative: the centre takes a new group, and the bond breaks afterwards", "lowest_path_found": [{"point": "the reactants' complex", "molecules": "Si₂H₆N₂F₂ + NH₃ + 4 H₂O", "free_energy_at_25_C_kJ_per_mol": {"ωB97M-V": 29.6, "PBE0-D3(BJ)": 24.5, "r²SCAN-D4": 24.6, "LC-ωPBE-D3(BJ)": 31.4, "ωB97M-V in C-PCM": 32.7}, "energy_without_thermal_terms_by_ωB97M-V_kJ_per_mol": -32.9, "centre": "Si2", "centre's_charge": 1.96, "centre's_neighbours": [{"atoms": "Si2–N5", "group": "NH(Si), which leaves", "length_ang": 1.679, "bond_order": 0.85, "charge": -1.21, "hydrogen_bonds_accepted": 0}, {"atoms": "Si2–N1", "group": "NH₂", "length_ang": 1.695, "bond_order": 0.83, "charge": -1.04, "hydrogen_bonds_accepted": 1, "angle_from_the_leaving_atom": 113}, {"atoms": "Si2–F3", "group": "F", "length_ang": 1.613, "bond_order": 0.62, "charge": -0.58, "hydrogen_bonds_accepted": 0, "angle_from_the_leaving_atom": 108}, {"atoms": "Si2–F4", "group": "F", "length_ang": 1.615, "bond_order": 0.62, "charge": -0.58, "hydrogen_bonds_accepted": 0, "angle_from_the_leaving_atom": 114}], "imaginary_modes_counted_as_real_per_cm": ["14i"]}, {"point": "saddle 1", "what": "Between the two ends of its descents, Si2–O11 forms and H28 moves from O11 to N8.", "unstable_mode_per_cm": "42i", "that_mode_mostly_changes": ["Si2–O11"], "free_energy_at_25_C_kJ_per_mol": {"ωB97M-V": 41.3, "PBE0-D3(BJ)": 42.7, "r²SCAN-D4": 40.1, "LC-ωPBE-D3(BJ)": 43.2, "ωB97M-V in C-PCM": 49.3}, "energy_without_thermal_terms_by_ωB97M-V_kJ_per_mol": -16.7, "centre": "Si2", "centre's_charge": 1.94, "centre's_neighbours": [{"atoms": "Si2–N5", "group": "NH(Si), which leaves", "length_ang": 1.691, "bond_order": 0.81, "charge": -1.2, "hydrogen_bonds_accepted": 0}, {"atoms": "Si2–N1", "group": "NH₂", "length_ang": 1.701, "bond_order": 0.82, "charge": -1.03, "hydrogen_bonds_accepted": 1, "angle_from_the_leaving_atom": 119}, {"atoms": "Si2–F3", "group": "F", "length_ang": 1.624, "bond_order": 0.6, "charge": -0.59, "hydrogen_bonds_accepted": 0, "angle_from_the_leaving_atom": 104}, {"atoms": "Si2–F4", "group": "F", "length_ang": 1.617, "bond_order": 0.62, "charge": -0.58, "hydrogen_bonds_accepted": 0, "angle_from_the_leaving_atom": 113}, {"atoms": "Si2–O11", "group": "OH₂", "length_ang": 2.753, "bond_order": 0.08, "charge": -0.77, "hydrogen_bonds_accepted": 1, "angle_from_the_leaving_atom": 77}], "other_imaginary_modes_counted_as_real_per_cm": ["33i"]}, {"point": "intermediate 1", "what": "an adduct", "molecules": "Si₂H₇N₂OF₂⁻ + NH₄⁺ + 3 H₂O", "free_energy_at_25_C_kJ_per_mol": {"ωB97M-V": -7.2, "PBE0-D3(BJ)": -8.2, "r²SCAN-D4": -14.3, "LC-ωPBE-D3(BJ)": -7.5, "ωB97M-V in C-PCM": -5.0}, "energy_without_thermal_terms_by_ωB97M-V_kJ_per_mol": -88.7, "centre": "Si2", "centre's_charge": 1.87, "centre's_neighbours": [{"atoms": "Si2–N5", "group": "NH(Si), which leaves", "length_ang": 1.736, "bond_order": 0.75, "charge": -1.19, "hydrogen_bonds_accepted": 0}, {"atoms": "Si2–N1", "group": "NH₂", "length_ang": 1.753, "bond_order": 0.72, "charge": -1.01, "hydrogen_bonds_accepted": 1, "angle_from_the_leaving_atom": 124}, {"atoms": "Si2–F3", "group": "F", "length_ang": 1.731, "bond_order": 0.47, "charge": -0.67, "hydrogen_bonds_accepted": 0, "angle_from_the_leaving_atom": 92}, {"atoms": "Si2–F4", "group": "F", "length_ang": 1.759, "bond_order": 0.42, "charge": -0.62, "hydrogen_bonds_accepted": 1, "angle_from_the_leaving_atom": 89}, {"atoms": "Si2–O7", "group": "OH", "length_ang": 1.701, "bond_order": 0.65, "charge": -0.88, "hydrogen_bonds_accepted": 1, "angle_from_the_leaving_atom": 119}]}, {"point": "saddle 2", "what": "Between the two ends of its descents, H22 moves from N8 to N1.", "unstable_mode_per_cm": "1064i", "that_mode_mostly_changes": ["N8–H22", "N1–H22"], "free_energy_at_25_C_kJ_per_mol": {"ωB97M-V": -3.2, "PBE0-D3(BJ)": -9.4, "r²SCAN-D4": -17.6, "LC-ωPBE-D3(BJ)": -7.9, "ωB97M-V in C-PCM": 0.8}, "energy_without_thermal_terms_by_ωB97M-V_kJ_per_mol": -70.4, "centre": "Si2", "centre's_charge": 1.89, "centre's_neighbours": [{"atoms": "Si2–N5", "group": "NH(Si), which leaves", "length_ang": 1.723, "bond_order": 0.78, "charge": -1.19, "hydrogen_bonds_accepted": 0}, {"atoms": "Si2–N1", "group": "NH₃", "length_ang": 1.804, "bond_order": 0.6, "charge": -0.89, "hydrogen_bonds_accepted": 0, "angle_from_the_leaving_atom": 122}, {"atoms": "Si2–F3", "group": "F", "length_ang": 1.719, "bond_order": 0.49, "charge": -0.66, "hydrogen_bonds_accepted": 0, "angle_from_the_leaving_atom": 93}, {"atoms": "Si2–F4", "group": "F", "length_ang": 1.74, "bond_order": 0.44, "charge": -0.62, "hydrogen_bonds_accepted": 1, "angle_from_the_leaving_atom": 90}, {"atoms": "Si2–O7", "group": "OH", "length_ang": 1.685, "bond_order": 0.68, "charge": -0.87, "hydrogen_bonds_accepted": 1, "angle_from_the_leaving_atom": 124}], "other_changing_bonds": [{"atoms": "N1–H22", "length_ang": 1.28, "bond_order": 0.45}, {"atoms": "N8–H22", "length_ang": 1.328, "bond_order": 0.41}]}, {"point": "intermediate 2", "what": "an adduct", "molecules": "Si₂H₈N₂OF₂ + NH₃ + 3 H₂O", "free_energy_at_25_C_kJ_per_mol": {"ωB97M-V": -27.2, "PBE0-D3(BJ)": -27.6, "r²SCAN-D4": -34.7, "LC-ωPBE-D3(BJ)": -29.3, "ωB97M-V in C-PCM": -23.8}, "energy_without_thermal_terms_by_ωB97M-V_kJ_per_mol": -102.6, "centre": "Si2", "centre's_charge": 1.9, "centre's_neighbours": [{"atoms": "Si2–N5", "group": "NH(Si), which leaves", "length_ang": 1.724, "bond_order": 0.77, "charge": -1.19, "hydrogen_bonds_accepted": 0}, {"atoms": "Si2–N1", "group": "NH₃", "length_ang": 1.976, "bond_order": 0.43, "charge": -0.78, "hydrogen_bonds_accepted": 0, "angle_from_the_leaving_atom": 90}, {"atoms": "Si2–F3", "group": "F", "length_ang": 1.65, "bond_order": 0.57, "charge": -0.61, "hydrogen_bonds_accepted": 0, "angle_from_the_leaving_atom": 120}, {"atoms": "Si2–F4", "group": "F", "length_ang": 1.705, "bond_order": 0.5, "charge": -0.63, "hydrogen_bonds_accepted": 0, "angle_from_the_leaving_atom": 91}, {"atoms": "Si2–O7", "group": "OH", "length_ang": 1.654, "bond_order": 0.73, "charge": -0.92, "hydrogen_bonds_accepted": 1, "angle_from_the_leaving_atom": 124}]}, {"point": "saddle 3", "what": "Between the two ends of its descents, Si2–O9 forms.", "unstable_mode_per_cm": "38i", "that_mode_mostly_changes": ["Si2–O9"], "free_energy_at_25_C_kJ_per_mol": {"ωB97M-V": 10.5, "PBE0-D3(BJ)": 17.8, "r²SCAN-D4": 7.4, "LC-ωPBE-D3(BJ)": 12.3, "ωB97M-V in C-PCM": 18.0}, "energy_without_thermal_terms_by_ωB97M-V_kJ_per_mol": -59.1, "centre": "Si2", "centre's_charge": 1.89, "centre's_neighbours": [{"atoms": "Si2–N5", "group": "NH(Si), which leaves", "length_ang": 1.726, "bond_order": 0.73, "charge": -1.21, "hydrogen_bonds_accepted": 0}, {"atoms": "Si2–N1", "group": "NH₃", "length_ang": 1.933, "bond_order": 0.45, "charge": -0.77, "hydrogen_bonds_accepted": 0, "angle_from_the_leaving_atom": 102}, {"atoms": "Si2–F3", "group": "F", "length_ang": 1.676, "bond_order": 0.55, "charge": -0.62, "hydrogen_bonds_accepted": 0, "angle_from_the_leaving_atom": 101}, {"atoms": "Si2–F4", "group": "F", "length_ang": 1.706, "bond_order": 0.52, "charge": -0.6, "hydrogen_bonds_accepted": 1, "angle_from_the_leaving_atom": 105}, {"atoms": "Si2–O7", "group": "OH", "length_ang": 1.68, "bond_order": 0.69, "charge": -0.94, "hydrogen_bonds_accepted": 0, "angle_from_the_leaving_atom": 104}, {"atoms": "Si2–O9", "group": "OH₂", "length_ang": 2.88, "bond_order": 0.07, "charge": -0.82, "hydrogen_bonds_accepted": 0, "angle_from_the_leaving_atom": 172}]}, {"point": "intermediate 3", "what": "an adduct", "molecules": "Si₂H₁₀N₂O₂F₂ + NH₃ + 2 H₂O", "free_energy_at_25_C_kJ_per_mol": {"ωB97M-V": -0.5, "PBE0-D3(BJ)": 2.3, "r²SCAN-D4": -11.3, "LC-ωPBE-D3(BJ)": -4.2, "ωB97M-V in C-PCM": 7.5}, "energy_without_thermal_terms_by_ωB97M-V_kJ_per_mol": -81.1, "centre": "Si2", "centre's_charge": 1.86, "centre's_neighbours": [{"atoms": "Si2–N5", "group": "NH(Si), which leaves", "length_ang": 1.822, "bond_order": 0.6, "charge": -1.17, "hydrogen_bonds_accepted": 1}, {"atoms": "Si2–N1", "group": "NH₃", "length_ang": 1.986, "bond_order": 0.42, "charge": -0.75, "hydrogen_bonds_accepted": 0, "angle_from_the_leaving_atom": 91}, {"atoms": "Si2–F3", "group": "F", "length_ang": 1.726, "bond_order": 0.49, "charge": -0.66, "hydrogen_bonds_accepted": 0, "angle_from_the_leaving_atom": 176}, {"atoms": "Si2–F4", "group": "F", "length_ang": 1.716, "bond_order": 0.48, "charge": -0.64, "hydrogen_bonds_accepted": 0, "angle_from_the_leaving_atom": 90}, {"atoms": "Si2–O7", "group": "OH₂", "length_ang": 1.852, "bond_order": 0.45, "charge": -0.73, "hydrogen_bonds_accepted": 0, "angle_from_the_leaving_atom": 95}, {"atoms": "Si2–O9", "group": "OH", "length_ang": 1.728, "bond_order": 0.61, "charge": -0.96, "hydrogen_bonds_accepted": 0, "angle_from_the_leaving_atom": 91}]}, {"point": "saddle 4", "what": "Between the two ends of its descents, H18 moves from O7 to N8.", "unstable_mode_per_cm": "541i", "that_mode_mostly_changes": ["N8–H18", "O7–H18"], "free_energy_at_25_C_kJ_per_mol": {"ωB97M-V": -3.4, "PBE0-D3(BJ)": -2.7, "r²SCAN-D4": -17.4, "LC-ωPBE-D3(BJ)": -8.9, "ωB97M-V in C-PCM": 5.4}, "energy_without_thermal_terms_by_ωB97M-V_kJ_per_mol": -78.6, "note": "By ωB97M-V, with the thermal terms, it lies under a neighbouring minimum, and so is no barrier from that side.", "centre": "Si2", "centre's_charge": 1.85, "centre's_neighbours": [{"atoms": "Si2–N5", "group": "NH(Si), which leaves", "length_ang": 1.828, "bond_order": 0.59, "charge": -1.17, "hydrogen_bonds_accepted": 1}, {"atoms": "Si2–N1", "group": "NH₃", "length_ang": 1.999, "bond_order": 0.41, "charge": -0.75, "hydrogen_bonds_accepted": 0, "angle_from_the_leaving_atom": 91}, {"atoms": "Si2–F3", "group": "F", "length_ang": 1.731, "bond_order": 0.49, "charge": -0.66, "hydrogen_bonds_accepted": 0, "angle_from_the_leaving_atom": 175}, {"atoms": "Si2–F4", "group": "F", "length_ang": 1.72, "bond_order": 0.47, "charge": -0.64, "hydrogen_bonds_accepted": 0, "angle_from_the_leaving_atom": 89}, {"atoms": "Si2–O7", "group": "OH₂", "length_ang": 1.82, "bond_order": 0.48, "charge": -0.77, "hydrogen_bonds_accepted": 0, "angle_from_the_leaving_atom": 96}, {"atoms": "Si2–O9", "group": "OH", "length_ang": 1.732, "bond_order": 0.6, "charge": -0.96, "hydrogen_bonds_accepted": 0, "angle_from_the_leaving_atom": 91}], "other_changing_bonds": [{"atoms": "O7–H18", "length_ang": 1.158, "bond_order": 0.47}, {"atoms": "N8–H18", "length_ang": 1.352, "bond_order": 0.38}]}, {"point": "intermediate 4", "what": "an adduct", "molecules": "Si₂H₉N₂O₂F₂⁻ + NH₄⁺ + 2 H₂O", "free_energy_at_25_C_kJ_per_mol": {"ωB97M-V": -6.0, "PBE0-D3(BJ)": -2.6, "r²SCAN-D4": -17.1, "LC-ωPBE-D3(BJ)": -8.7, "ωB97M-V in C-PCM": -1.6}, "energy_without_thermal_terms_by_ωB97M-V_kJ_per_mol": -92.3, "centre": "Si2", "centre's_charge": 1.85, "centre's_neighbours": [{"atoms": "Si2–N5", "group": "NH(Si), which leaves", "length_ang": 1.837, "bond_order": 0.6, "charge": -1.15, "hydrogen_bonds_accepted": 1}, {"atoms": "Si2–N1", "group": "NH₃", "length_ang": 2.018, "bond_order": 0.4, "charge": -0.75, "hydrogen_bonds_accepted": 0, "angle_from_the_leaving_atom": 175}, {"atoms": "Si2–F3", "group": "F", "length_ang": 1.74, "bond_order": 0.47, "charge": -0.65, "hydrogen_bonds_accepted": 0, "angle_from_the_leaving_atom": 93}, {"atoms": "Si2–F4", "group": "F", "length_ang": 1.735, "bond_order": 0.48, "charge": -0.66, "hydrogen_bonds_accepted": 0, "angle_from_the_leaving_atom": 92}, {"atoms": "Si2–O7", "group": "OH", "length_ang": 1.761, "bond_order": 0.55, "charge": -0.9, "hydrogen_bonds_accepted": 1, "angle_from_the_leaving_atom": 96}, {"atoms": "Si2–O9", "group": "OH", "length_ang": 1.755, "bond_order": 0.56, "charge": -0.91, "hydrogen_bonds_accepted": 1, "angle_from_the_leaving_atom": 96}], "imaginary_modes_counted_as_real_per_cm": ["41i"]}, {"point": "saddle 5", "what": "Between the two ends of its descents, H27 moves from N8 to N5.", "unstable_mode_per_cm": "1040i", "that_mode_mostly_changes": ["N5–H27", "N8–H27"], "free_energy_at_25_C_kJ_per_mol": {"ωB97M-V": -7.7, "PBE0-D3(BJ)": -7.7, "r²SCAN-D4": -22.7, "LC-ωPBE-D3(BJ)": -14.2, "ωB97M-V in C-PCM": 1.9}, "energy_without_thermal_terms_by_ωB97M-V_kJ_per_mol": -79.5, "note": "By ωB97M-V, with the thermal terms, it lies under a neighbouring minimum, and so is no barrier from that side.", "centre": "Si2", "centre's_charge": 1.85, "centre's_neighbours": [{"atoms": "Si2–N5", "group": "NH(Si), which leaves", "length_ang": 1.882, "bond_order": 0.54, "charge": -1.06, "hydrogen_bonds_accepted": 1}, {"atoms": "Si2–N1", "group": "NH₃", "length_ang": 1.995, "bond_order": 0.42, "charge": -0.75, "hydrogen_bonds_accepted": 0, "angle_from_the_leaving_atom": 173}, {"atoms": "Si2–F3", "group": "F", "length_ang": 1.727, "bond_order": 0.49, "charge": -0.66, "hydrogen_bonds_accepted": 0, "angle_from_the_leaving_atom": 90}, {"atoms": "Si2–F4", "group": "F", "length_ang": 1.736, "bond_order": 0.47, "charge": -0.65, "hydrogen_bonds_accepted": 0, "angle_from_the_leaving_atom": 91}, {"atoms": "Si2–O7", "group": "OH", "length_ang": 1.762, "bond_order": 0.54, "charge": -0.86, "hydrogen_bonds_accepted": 2, "angle_from_the_leaving_atom": 95}, {"atoms": "Si2–O9", "group": "OH", "length_ang": 1.732, "bond_order": 0.6, "charge": -0.96, "hydrogen_bonds_accepted": 0, "angle_from_the_leaving_atom": 95}], "other_changing_bonds": [{"atoms": "N5–H27", "length_ang": 1.349, "bond_order": 0.38}, {"atoms": "N8–H27", "length_ang": 1.261, "bond_order": 0.48}]}, {"point": "intermediate 5", "what": "an adduct", "molecules": "Si₂H₁₀N₂O₂F₂ + NH₃ + 2 H₂O", "free_energy_at_25_C_kJ_per_mol": {"ωB97M-V": -32.9, "PBE0-D3(BJ)": -25.2, "r²SCAN-D4": -36.8, "LC-ωPBE-D3(BJ)": -34.9, "ωB97M-V in C-PCM": -28.3}, "energy_without_thermal_terms_by_ωB97M-V_kJ_per_mol": -111.1, "centre": "Si2", "centre's_charge": 1.87, "centre's_neighbours": [{"atoms": "Si2–N5", "group": "NH₂(Si), which leaves", "length_ang": 1.957, "bond_order": 0.44, "charge": -0.94, "hydrogen_bonds_accepted": 0}, {"atoms": "Si2–N1", "group": "NH₃", "length_ang": 1.948, "bond_order": 0.45, "charge": -0.76, "hydrogen_bonds_accepted": 0, "angle_from_the_leaving_atom": 175}, {"atoms": "Si2–F3", "group": "F", "length_ang": 1.72, "bond_order": 0.49, "charge": -0.65, "hydrogen_bonds_accepted": 0, "angle_from_the_leaving_atom": 88}, {"atoms": "Si2–F4", "group": "F", "length_ang": 1.729, "bond_order": 0.48, "charge": -0.64, "hydrogen_bonds_accepted": 0, "angle_from_the_leaving_atom": 88}, {"atoms": "Si2–O7", "group": "OH", "length_ang": 1.738, "bond_order": 0.57, "charge": -0.9, "hydrogen_bonds_accepted": 1, "angle_from_the_leaving_atom": 91}, {"atoms": "Si2–O9", "group": "OH", "length_ang": 1.724, "bond_order": 0.61, "charge": -0.96, "hydrogen_bonds_accepted": 0, "angle_from_the_leaving_atom": 92}]}, {"point": "saddle 6", "what": "Between the two ends of its descents, Si2–N5 breaks.", "unstable_mode_per_cm": "103i", "that_mode_mostly_changes": ["Si2–N5"], "free_energy_at_25_C_kJ_per_mol": {"ωB97M-V": -16.1, "PBE0-D3(BJ)": -7.7, "r²SCAN-D4": -21.6, "LC-ωPBE-D3(BJ)": -13.9, "ωB97M-V in C-PCM": -7.8}, "energy_without_thermal_terms_by_ωB97M-V_kJ_per_mol": -93.3, "centre": "Si2", "centre's_charge": 1.91, "centre's_neighbours": [{"atoms": "Si2–N5", "group": "NH₂(Si), which leaves", "length_ang": 2.64, "bond_order": 0.14, "charge": -0.99, "hydrogen_bonds_accepted": 0}, {"atoms": "Si2–N1", "group": "NH₃", "length_ang": 1.927, "bond_order": 0.46, "charge": -0.77, "hydrogen_bonds_accepted": 0, "angle_from_the_leaving_atom": 87}, {"atoms": "Si2–F3", "group": "F", "length_ang": 1.685, "bond_order": 0.54, "charge": -0.63, "hydrogen_bonds_accepted": 0, "angle_from_the_leaving_atom": 83}, {"atoms": "Si2–F4", "group": "F", "length_ang": 1.679, "bond_order": 0.53, "charge": -0.62, "hydrogen_bonds_accepted": 0, "angle_from_the_leaving_atom": 76}, {"atoms": "Si2–O7", "group": "OH", "length_ang": 1.686, "bond_order": 0.67, "charge": -0.94, "hydrogen_bonds_accepted": 0, "angle_from_the_leaving_atom": 176}, {"atoms": "Si2–O10", "group": "OH", "length_ang": 1.684, "bond_order": 0.68, "charge": -0.92, "hydrogen_bonds_accepted": 1, "angle_from_the_leaving_atom": 78}]}, {"point": "the products' complex", "molecules": "SiH₅NO₂F₂ + SiH₅N + NH₃ + 2 H₂O", "free_energy_at_25_C_kJ_per_mol": {"ωB97M-V": -46.6, "PBE0-D3(BJ)": -45.6, "r²SCAN-D4": -53.2, "LC-ωPBE-D3(BJ)": -47.5, "ωB97M-V in C-PCM": -43.9}, "energy_without_thermal_terms_by_ωB97M-V_kJ_per_mol": -119.0, "centre": "Si2", "centre's_charge": 1.96, "centre's_neighbours": [{"atoms": "Si2–N5", "group": "NH₂(Si), which leaves", "length_ang": 4.032, "bond_order": 0, "charge": -1.02, "hydrogen_bonds_accepted": 1}, {"atoms": "Si2–N1", "group": "NH₃", "length_ang": 1.912, "bond_order": 0.46, "charge": -0.78, "hydrogen_bonds_accepted": 0}, {"atoms": "Si2–F3", "group": "F", "length_ang": 1.699, "bond_order": 0.53, "charge": -0.64, "hydrogen_bonds_accepted": 0}, {"atoms": "Si2–F4", "group": "F", "length_ang": 1.643, "bond_order": 0.58, "charge": -0.61, "hydrogen_bonds_accepted": 0}, {"atoms": "Si2–O7", "group": "OH", "length_ang": 1.668, "bond_order": 0.7, "charge": -0.89, "hydrogen_bonds_accepted": 1}, {"atoms": "Si2–O9", "group": "OH", "length_ang": 1.662, "bond_order": 0.72, "charge": -0.92, "hydrogen_bonds_accepted": 0}]}], "barrier": {"at_25_C_kJ_per_mol": {"ωB97M-V": 41.3, "PBE0-D3(BJ)": 45.5, "r²SCAN-D4": 42.1, "LC-ωPBE-D3(BJ)": 43.2, "ωB97M-V in C-PCM": 49.3}, "range_over_the_methods_kJ_per_mol": 8.0, "that_range_as_percent_of_ωB97M-V's_barrier": 19, "by_ωB97M-V_it_runs": "from the separate reactants to saddle 1", "its_parts_by_ωB97M-V_kJ_per_mol": {"energy_in_a_vacuum": -19.9, "the_continuum": 3.2, "zero_point_energy": 6.8, "thermal_enthalpy": 1.6, "minus_T_times_entropy": 49.6}, "the_same_rise_by_the_structures'_B3LYP-D4_kJ_per_mol": 43.2}, "rates": [{"celsius": 25, "barrier_by_ωB97M-V_kJ_per_mol": 41.3, "log10_of_the_rate_per_second_with_1_mol_per_L_of_etchant": {"ωB97M-V": 5.6, "PBE0-D3(BJ)": 4.8, "r²SCAN-D4": 5.4, "LC-ωPBE-D3(BJ)": 5.2, "ωB97M-V in C-PCM": 4.2}, "log10_of_the_dilute_rate_constant_from_the_separate_reactants_by_ωB97M-V_L_per_mol_s": 5.6}, {"celsius": 80, "barrier_by_ωB97M-V_kJ_per_mol": 51.2, "log10_of_the_rate_per_second_with_1_mol_per_L_of_etchant": {"ωB97M-V": 5.3, "PBE0-D3(BJ)": 5.1, "r²SCAN-D4": 5.5, "LC-ωPBE-D3(BJ)": 5.0, "ωB97M-V in C-PCM": 4.1}}], "another_path": {"mechanism": "associative: the centre takes a new group, and the bond breaks afterwards", "points": ["the reactants' complex", "saddle 1", "intermediate 1", {"point": "saddle 7", "what": "Between the two ends of its descents, H14 moves from N8 to N5.", "unstable_mode_per_cm": "1032i", "that_mode_mostly_changes": ["N8–H14", "N5–H14"], "free_energy_at_25_C_kJ_per_mol": {"ωB97M-V": 17.8, "PBE0-D3(BJ)": 11.3, "r²SCAN-D4": 3.1, "LC-ωPBE-D3(BJ)": 11.6, "ωB97M-V in C-PCM": 26.2}, "energy_without_thermal_terms_by_ωB97M-V_kJ_per_mol": -47.7, "centre": "Si2", "centre's_charge": 1.88, "centre's_neighbours": [{"atoms": "Si2–N5", "group": "NH₂(Si), which leaves", "length_ang": 1.814, "bond_order": 0.59, "charge": -1.06, "hydrogen_bonds_accepted": 0}, {"atoms": "Si2–N1", "group": "NH₂", "length_ang": 1.733, "bond_order": 0.77, "charge": -1.01, "hydrogen_bonds_accepted": 1, "angle_from_the_leaving_atom": 118}, {"atoms": "Si2–F3", "group": "F", "length_ang": 1.754, "bond_order": 0.45, "charge": -0.63, "hydrogen_bonds_accepted": 1, "angle_from_the_leaving_atom": 88}, {"atoms": "Si2–F4", "group": "F", "length_ang": 1.715, "bond_order": 0.47, "charge": -0.64, "hydrogen_bonds_accepted": 0, "angle_from_the_leaving_atom": 90}, {"atoms": "Si2–O7", "group": "OH", "length_ang": 1.673, "bond_order": 0.72, "charge": -0.91, "hydrogen_bonds_accepted": 0, "angle_from_the_leaving_atom": 114}], "other_changing_bonds": [{"atoms": "N5–H14", "length_ang": 1.26, "bond_order": 0.46}, {"atoms": "N8–H14", "length_ang": 1.354, "bond_order": 0.39}]}, {"point": "intermediate 6", "what": "an adduct", "molecules": "Si₂H₈N₂OF₂ + NH₃ + 3 H₂O", "free_energy_at_25_C_kJ_per_mol": {"ωB97M-V": 1.5, "PBE0-D3(BJ)": 2.2, "r²SCAN-D4": -5.0, "LC-ωPBE-D3(BJ)": 0.1, "ωB97M-V in C-PCM": 6.8}, "energy_without_thermal_terms_by_ωB97M-V_kJ_per_mol": -73.1, "centre": "Si2", "centre's_charge": 1.9, "centre's_neighbours": [{"atoms": "Si2–N5", "group": "NH₂(Si), which leaves", "length_ang": 2.003, "bond_order": 0.41, "charge": -0.95, "hydrogen_bonds_accepted": 0}, {"atoms": "Si2–N1", "group": "NH₂", "length_ang": 1.727, "bond_order": 0.78, "charge": -1.02, "hydrogen_bonds_accepted": 1, "angle_from_the_leaving_atom": 89}, {"atoms": "Si2–F3", "group": "F", "length_ang": 1.693, "bond_order": 0.52, "charge": -0.64, "hydrogen_bonds_accepted": 0, "angle_from_the_leaving_atom": 177}, {"atoms": "Si2–F4", "group": "F", "length_ang": 1.648, "bond_order": 0.57, "charge": -0.6, "hydrogen_bonds_accepted": 0, "angle_from_the_leaving_atom": 86}, {"atoms": "Si2–O11", "group": "OH", "length_ang": 1.655, "bond_order": 0.72, "charge": -0.91, "hydrogen_bonds_accepted": 1, "angle_from_the_leaving_atom": 87}]}, {"point": "saddle 8", "what": "Between the two ends of its descents, H20 moves from O11 to N8.", "unstable_mode_per_cm": "754i", "that_mode_mostly_changes": ["O11–H20", "N8–H20"], "free_energy_at_25_C_kJ_per_mol": {"ωB97M-V": 13.3, "PBE0-D3(BJ)": 7.9, "r²SCAN-D4": -2.4, "LC-ωPBE-D3(BJ)": 7.0, "ωB97M-V in C-PCM": 23.3}, "energy_without_thermal_terms_by_ωB97M-V_kJ_per_mol": -52.0, "note": "By ωB97M-V, with the thermal terms, it lies under a neighbouring minimum, and so is no barrier from that side.", "centre": "Si2", "centre's_charge": 1.89, "centre's_neighbours": [{"atoms": "Si2–N5", "group": "NH₂(Si), which leaves", "length_ang": 2.103, "bond_order": 0.35, "charge": -0.94, "hydrogen_bonds_accepted": 0}, {"atoms": "Si2–N1", "group": "NH₂", "length_ang": 1.727, "bond_order": 0.78, "charge": -1.02, "hydrogen_bonds_accepted": 1, "angle_from_the_leaving_atom": 88}, {"atoms": "Si2–F3", "group": "F", "length_ang": 1.693, "bond_order": 0.52, "charge": -0.64, "hydrogen_bonds_accepted": 0, "angle_from_the_leaving_atom": 175}, {"atoms": "Si2–F4", "group": "F", "length_ang": 1.65, "bond_order": 0.57, "charge": -0.6, "hydrogen_bonds_accepted": 0, "angle_from_the_leaving_atom": 84}, {"atoms": "Si2–O11", "group": "O", "length_ang": 1.627, "bond_order": 0.8, "charge": -0.97, "hydrogen_bonds_accepted": 3, "angle_from_the_leaving_atom": 87}], "other_changing_bonds": [{"atoms": "N8–H20", "length_ang": 1.262, "bond_order": 0.46}, {"atoms": "O11–H20", "length_ang": 1.236, "bond_order": 0.39}]}, {"point": "intermediate 7", "what": "an adduct", "molecules": "Si₂H₇N₂OF₂⁻ + NH₄⁺ + 3 H₂O", "free_energy_at_25_C_kJ_per_mol": {"ωB97M-V": 18.5, "PBE0-D3(BJ)": 14.2, "r²SCAN-D4": 4.5, "LC-ωPBE-D3(BJ)": 13.0, "ωB97M-V in C-PCM": 29.4}, "energy_without_thermal_terms_by_ωB97M-V_kJ_per_mol": -53.0, "centre": "Si2", "centre's_charge": 1.88, "centre's_neighbours": [{"atoms": "Si2–N5", "group": "NH₂(Si), which leaves", "length_ang": 2.175, "bond_order": 0.31, "charge": -0.95, "hydrogen_bonds_accepted": 0}, {"atoms": "Si2–N1", "group": "NH₂", "length_ang": 1.73, "bond_order": 0.77, "charge": -1.02, "hydrogen_bonds_accepted": 1, "angle_from_the_leaving_atom": 86}, {"atoms": "Si2–F3", "group": "F", "length_ang": 1.694, "bond_order": 0.52, "charge": -0.64, "hydrogen_bonds_accepted": 0, "angle_from_the_leaving_atom": 174}, {"atoms": "Si2–F4", "group": "F", "length_ang": 1.65, "bond_order": 0.57, "charge": -0.6, "hydrogen_bonds_accepted": 0, "angle_from_the_leaving_atom": 83}, {"atoms": "Si2–O11", "group": "O", "length_ang": 1.609, "bond_order": 0.86, "charge": -1.02, "hydrogen_bonds_accepted": 3, "angle_from_the_leaving_atom": 87}]}, {"point": "saddle 9", "what": "Between the two ends of its descents, Si2–N5 breaks.", "unstable_mode_per_cm": "170i", "that_mode_mostly_changes": ["Si2–N5"], "free_energy_at_25_C_kJ_per_mol": {"ωB97M-V": 19.5, "PBE0-D3(BJ)": 18.1, "r²SCAN-D4": 8.0, "LC-ωPBE-D3(BJ)": 16.2, "ωB97M-V in C-PCM": 32.9}, "energy_without_thermal_terms_by_ωB97M-V_kJ_per_mol": -52.6, "centre": "Si2", "centre's_charge": 1.89, "centre's_neighbours": [{"atoms": "Si2–N5", "group": "NH₂(Si), which leaves", "length_ang": 2.326, "bond_order": 0.24, "charge": -0.97, "hydrogen_bonds_accepted": 0}, {"atoms": "Si2–N1", "group": "NH₂", "length_ang": 1.732, "bond_order": 0.77, "charge": -1.02, "hydrogen_bonds_accepted": 1, "angle_from_the_leaving_atom": 83}, {"atoms": "Si2–F3", "group": "F", "length_ang": 1.681, "bond_order": 0.53, "charge": -0.64, "hydrogen_bonds_accepted": 0, "angle_from_the_leaving_atom": 173}, {"atoms": "Si2–F4", "group": "F", "length_ang": 1.638, "bond_order": 0.59, "charge": -0.6, "hydrogen_bonds_accepted": 0, "angle_from_the_leaving_atom": 81}, {"atoms": "Si2–O11", "group": "O", "length_ang": 1.597, "bond_order": 0.89, "charge": -1.04, "hydrogen_bonds_accepted": 3, "angle_from_the_leaving_atom": 86}]}, "the products' complex"], "barrier_at_25_C_kJ_per_mol": {"ωB97M-V": 46.7, "PBE0-D3(BJ)": 45.7, "r²SCAN-D4": 42.7, "LC-ωPBE-D3(BJ)": 45.6, "ωB97M-V in C-PCM": 56.7}}, "other_minima": [{"point": "intermediate 8", "what": "an adduct", "molecules": "Si₂H₇N₂OF₂⁻ + NH₄⁺ + 3 H₂O", "free_energy_at_25_C_kJ_per_mol": {"ωB97M-V": -15.2, "PBE0-D3(BJ)": -19.6, "r²SCAN-D4": -29.4, "LC-ωPBE-D3(BJ)": -20.7, "ωB97M-V in C-PCM": -8.2}, "energy_without_thermal_terms_by_ωB97M-V_kJ_per_mol": -84.3, "centre": "Si2", "centre's_charge": 1.87, "centre's_neighbours": [{"atoms": "Si2–N5", "group": "NH(Si), which leaves", "length_ang": 1.732, "bond_order": 0.75, "charge": -1.19, "hydrogen_bonds_accepted": 0}, {"atoms": "Si2–N1", "group": "NH₃", "length_ang": 2.034, "bond_order": 0.38, "charge": -0.77, "hydrogen_bonds_accepted": 0, "angle_from_the_leaving_atom": 89}, {"atoms": "Si2–F3", "group": "F", "length_ang": 1.722, "bond_order": 0.48, "charge": -0.64, "hydrogen_bonds_accepted": 0, "angle_from_the_leaving_atom": 90}, {"atoms": "Si2–F4", "group": "F", "length_ang": 1.658, "bond_order": 0.56, "charge": -0.62, "hydrogen_bonds_accepted": 0, "angle_from_the_leaving_atom": 118}, {"atoms": "Si2–O7", "group": "O", "length_ang": 1.613, "bond_order": 0.85, "charge": -1.03, "hydrogen_bonds_accepted": 3, "angle_from_the_leaving_atom": 125}], "imaginary_modes_counted_as_real_per_cm": ["26i"]}], "net_reaction": {"about": "That bond's reaction with the neutral reagent, between separate molecules in the continuum with no explicit water, each at 1 mol/L but for water, which is pure. Against eight measured equilibria, ωB97M-V's net reactions are 28 kJ/mol (109%) too favourable for the four in which HF replaces a borate's OH, and 6 (47%) off on average for the rest.", "smiles": "N[Si](F)(F)N[SiH3] + O >> N[SiH3] + N[Si](O)(F)F", "free_energy_at_25_C_kJ_per_mol": {"ωB97M-V": -32.6, "PBE0-D3(BJ)": -29.9, "r²SCAN-D4": -35.5, "LC-ωPBE-D3(BJ)": -28.6, "CCSD(T)": -31.8, "ωB97M-V in C-PCM": -37.2}, "energy_without_thermal_terms_by_ωB97M-V_kJ_per_mol": -17.5}, "other_saddles_or_held_points": {"about": "These are the structures' own B3LYP-D4 energies, with no thermal terms, above the reactants' complex. None is on the paths above.", "list": [{"between": ["intermediate 8", "intermediate 2"], "is_a_saddle": true, "energy_kJ_per_mol": -44.5, "changing_bonds_ang": ["O–H 1.30", "N–H 1.21"]}, {"between": ["the products' complex", "an adduct"], "is_a_saddle": true, "energy_kJ_per_mol": 2.1, "changing_bonds_ang": ["Si–N 2.69"]}, {"between": ["intermediate 8", "an adduct"], "is_a_saddle": true, "energy_kJ_per_mol": 3.9, "changing_bonds_ang": ["N–H 1.31", "N–H 1.30"]}, {"between": ["intermediate 1", "an adduct"], "is_a_saddle": true, "energy_kJ_per_mol": 9.9, "changing_bonds_ang": ["N–H 1.34", "O–H 1.21", "O–H 1.21", "O–H 1.17"]}, {"between": ["the reactants' complex", "an adduct"], "is_a_saddle": true, "energy_kJ_per_mol": 17.5, "changing_bonds_ang": ["Si–O 2.39"]}]}, "starts_in_the_search": 9474, "series": ["Si–NHSiH₃, with NH₂ or F on the centre, in which what changes is the number of F groups on the centre", "Si(NH₂)F₂–NHSiH₃ with each etchant"], "structures_ang": {"the separate cluster": ["N 0.248 1.161 1.427", "Si 1.192 0.328 0.321", "F 2.471 -0.463 0.915", "F 1.914 1.456 -0.581", "N 0.290 -0.795 -0.556", "Si -1.391 -0.720 -1.014", "H 0.493 2.091 1.761", "H -0.384 0.680 2.063", "H 0.787 -1.632 -0.867", "H -2.291 -1.127 0.095", "H -1.588 -1.644 -2.155", "H -1.741 0.665 -1.408"], "the reactants' complex": ["N 1.431 0.716 2.374", "Si -0.204 0.492 1.989", "F -1.213 0.636 3.239", "F -0.602 1.773 1.091", "N -0.518 -0.984 1.253", "Si -1.831 -2.115 1.392", "O 1.163 -1.620 -1.112", "N -2.473 0.762 -1.389", "O -0.077 0.209 -2.641", "O 2.889 0.309 -0.128", "O 1.685 2.195 -1.712", "H 1.744 1.645 2.657", "H 1.888 0.005 2.946", "H 0.147 -1.238 0.504", "H -1.297 -3.488 1.568", "H -2.658 -1.742 2.562", "H -2.682 -2.110 0.174", "H 1.377 -2.429 -1.600", "H 0.678 -1.025 -1.750", "H -2.282 1.316 -0.551", "H -3.137 1.296 -1.954", "H -2.961 -0.081 -1.080", "H -0.957 0.412 -2.199", "H 0.507 0.963 -2.399", "H 2.466 0.472 0.745", "H 2.394 -0.464 -0.485", "H 2.328 2.529 -2.355", "H 2.194 1.566 -1.139"], "saddle 1": ["N -2.237 -0.302 0.815", "Si -0.887 0.605 1.314", "F -1.474 2.108 1.495", "F -0.412 0.301 2.829", "N 0.410 0.788 0.243", "Si 1.395 2.175 -0.096", "O -0.061 -2.291 -1.657", "N 2.682 -1.429 1.837", "O -2.169 -0.470 -2.072", "O -1.298 1.977 -3.137", "O 0.120 -1.950 1.110", "H -3.151 0.070 1.079", "H -2.216 -1.311 0.951", "H 0.664 -0.053 -0.276", "H 1.355 3.097 1.062", "H 2.786 1.729 -0.352", "H 0.929 2.921 -1.298", "H -0.778 -1.654 -1.876", "H 0.006 -2.244 -0.677", "H 3.147 -0.961 1.055", "H 3.278 -2.216 2.105", "H 2.696 -0.770 2.619", "H -2.250 -0.329 -1.099", "H -1.845 0.386 -2.428", "H -0.561 2.365 -2.637", "H -0.949 1.876 -4.037", "H -0.257 -2.604 1.717", "H 1.078 -1.813 1.412"], "intermediate 1": ["N -0.263 -1.543 0.746", "Si -0.162 -1.271 -0.983", "F 0.733 -2.738 -1.191", "F -1.023 0.248 -0.772", "N -1.370 -1.766 -2.126", "Si -2.757 -0.886 -2.641", "O 1.169 -0.366 -1.536", "N 1.648 0.040 2.163", "O -0.245 2.532 0.504", "O 2.321 1.636 -0.133", "O -0.157 2.030 3.193", "H -0.147 -2.509 1.051", "H -1.074 -1.140 1.214", "H -1.245 -2.688 -2.538", "H -3.709 -0.569 -1.543", "H -3.481 -1.741 -3.623", "H -2.438 0.397 -3.324", "H 2.172 0.601 1.468", "H 1.901 -0.937 -1.812", "H 1.064 0.688 2.731", "H 2.292 -0.485 2.761", "H 0.997 -0.619 1.639", "H 0.712 2.435 0.301", "H -0.631 1.742 0.069", "H 1.939 0.935 -0.725", "H 3.055 2.035 -0.622", "H -0.291 2.257 2.237", "H -1.009 1.680 3.493"], "saddle 2": ["N -0.663 -0.879 1.444", "Si -0.705 -1.301 -0.310", "F -0.332 -2.930 0.092", "F -1.027 0.373 -0.663", "N -2.163 -1.746 -1.114", "Si -3.307 -0.708 -1.885", "O 0.774 -1.119 -1.096", "N 1.743 -0.190 2.179", "O -0.526 2.658 0.838", "O 2.255 2.357 0.668", "O 2.090 1.157 -1.762", "H -0.919 -1.662 2.050", "H -1.259 -0.086 1.693", "H -2.377 -2.742 -1.135", "H -3.931 0.273 -0.958", "H -4.390 -1.576 -2.421", "H -2.737 0.059 -3.024", "H 2.018 0.704 1.747", "H 1.323 -1.916 -1.094", "H 1.806 -0.085 3.195", "H 2.426 -0.899 1.899", "H 0.518 -0.541 1.805", "H 0.456 2.647 0.833", "H -0.764 1.878 0.302", "H 2.284 1.971 -0.246", "H 2.861 3.112 0.657", "H 1.612 0.316 -1.543", "H 2.932 0.875 -2.150"], "intermediate 2": ["N 2.123 -0.265 -0.031", "Si 0.944 0.506 1.355", "F 2.309 0.624 2.275", "F 0.037 1.229 2.604", "N 0.508 1.774 0.272", "Si -0.599 3.064 0.598", "O 0.109 -0.914 1.505", "N 0.425 -3.048 -0.093", "O -2.526 -0.594 0.884", "O 0.495 -0.858 -2.389", "O -2.048 -0.027 -1.758", "H 2.873 0.385 -0.286", "H 2.588 -1.121 0.286", "H -2.859 0.193 1.342", "H -0.128 3.988 1.661", "H -1.956 2.594 0.979", "H -0.725 3.845 -0.662", "H 0.852 1.742 -0.686", "H -1.595 -0.701 1.205", "H -2.134 0.932 -1.867", "H 1.258 -3.625 0.047", "H 0.290 -1.715 0.902", "H 1.612 -0.497 -0.903", "H 0.444 -2.723 -1.063", "H 0.747 -0.388 -3.198", "H -0.415 -0.533 -2.175", "H -0.382 -3.670 -0.001", "H -2.246 -0.194 -0.802"], "saddle 3": ["N -1.023 2.510 0.009", "Si 0.311 1.140 -0.272", "F 1.386 2.327 0.226", "F 1.454 0.003 0.287", "N 0.532 1.193 -1.983", "Si -0.379 0.336 -3.166", "O -0.955 0.057 -0.061", "N -0.446 -1.247 3.175", "O -0.138 1.421 2.559", "O -0.518 -2.707 -0.082", "O 2.054 -2.312 -1.050", "H -0.727 3.431 -0.325", "H -1.915 2.283 -0.439", "H 1.285 1.783 -2.336", "H 0.153 0.703 -4.505", "H -1.827 0.677 -3.131", "H -0.285 -1.141 -3.021", "H -1.323 -1.583 2.770", "H -0.442 -3.114 0.794", "H 2.028 -2.178 -2.009", "H -0.226 0.453 2.813", "H 0.300 -1.808 2.757", "H -1.195 2.587 1.019", "H 0.720 1.696 2.912", "H -0.730 -0.897 0.001", "H 0.399 -2.715 -0.445", "H -0.472 -1.485 4.170", "H 1.978 -1.413 -0.668"], "intermediate 3": ["N -0.187 2.952 -0.749", "Si -0.100 0.980 -0.961", "F 0.075 1.318 -2.644", "F 1.606 1.083 -0.811", "N -0.232 0.734 0.839", "Si 1.051 1.041 1.953", "O 0.146 -0.811 -1.365", "N 1.984 -2.164 -0.140", "O -1.816 0.867 -1.124", "O -1.897 -2.536 -0.947", "O -1.073 -1.862 1.539", "H 0.718 3.354 -0.489", "H -0.855 3.234 -0.027", "H -1.135 1.052 1.194", "H 1.689 2.384 1.830", "H 2.133 0.031 1.850", "H 0.492 0.962 3.332", "H 0.916 -1.342 -0.858", "H -2.778 -2.179 -1.135", "H -0.745 -0.954 1.275", "H 2.188 -3.052 -0.605", "H 1.685 -2.385 0.812", "H -0.474 3.410 -1.618", "H -2.109 0.983 -2.038", "H -0.668 -1.377 -1.305", "H -1.750 -2.373 0.020", "H 2.867 -1.654 -0.064", "H -1.729 -1.696 2.233"], "saddle 4": ["N -0.169 2.940 -0.718", "Si -0.097 0.956 -0.952", "F 0.111 1.335 -2.627", "F 1.610 1.058 -0.763", "N -0.263 0.713 0.852", "Si 0.986 1.059 1.991", "O 0.135 -0.801 -1.363", "N 1.966 -2.102 -0.243", "O -1.818 0.889 -1.138", "O -1.961 -2.551 -0.930", "O -0.961 -1.928 1.512", "H -0.849 3.220 -0.007", "H -0.437 3.406 -1.588", "H -1.182 1.007 1.187", "H 1.615 2.405 1.859", "H 2.083 0.060 1.933", "H 0.399 0.995 3.359", "H 0.983 -1.391 -0.840", "H -2.835 -2.149 -1.047", "H -0.685 -0.998 1.261", "H 1.668 -3.058 -0.035", "H 2.238 -1.665 0.642", "H 0.733 3.334 -0.438", "H -2.091 0.999 -2.058", "H -0.681 -1.352 -1.304", "H -1.736 -2.408 0.024", "H 2.804 -2.160 -0.827", "H -1.569 -1.815 2.258"], "intermediate 4": ["N 0.979 1.341 -2.427", "Si 0.261 1.184 -0.547", "F -0.935 2.308 -1.125", "F 1.326 2.507 -0.199", "N -0.414 1.208 1.162", "Si -2.042 1.652 1.511", "O 1.563 0.048 -0.206", "N 1.497 -2.600 -0.593", "O -0.718 -0.160 -1.110", "O -1.226 -2.431 0.233", "O -0.076 -1.223 2.453", "H 1.463 2.229 -2.580", "H 0.235 1.279 -3.126", "H 0.236 1.694 1.785", "H -2.979 0.868 0.668", "H -2.381 3.095 1.335", "H -2.349 1.337 2.937", "H 2.324 0.465 0.216", "H -1.126 -1.580 -0.275", "H -0.192 -0.344 1.970", "H 0.514 -2.821 -0.326", "H 2.148 -3.115 0.009", "H 1.647 0.594 -2.630", "H -1.534 0.150 -1.525", "H 1.615 -1.547 -0.461", "H -0.941 -2.163 1.136", "H 1.662 -2.863 -1.569", "H -0.557 -1.114 3.286"], "saddle 5": ["N 1.968 -0.335 2.089", "Si 1.219 -0.083 0.257", "F 2.754 -0.637 -0.309", "F 1.869 1.520 0.405", "N 0.686 0.277 -1.512", "Si 0.518 1.934 -2.059", "O -0.292 0.472 0.975", "N -1.489 -1.044 -2.087", "O 0.585 -1.695 0.282", "O -2.836 -0.305 0.428", "O -1.035 -0.545 3.428", "H 2.983 -0.454 2.061", "H 1.581 -1.164 2.545", "H 1.343 -0.208 -2.132", "H 1.811 2.637 -2.244", "H -0.167 1.919 -3.382", "H -0.336 2.690 -1.115", "H -0.298 1.428 1.117", "H -2.170 -0.895 -1.327", "H -0.777 -0.193 2.541", "H -1.293 -2.046 -2.159", "H -1.903 -0.735 -2.970", "H 1.778 0.462 2.702", "H 1.205 -2.334 -0.092", "H -1.915 0.009 0.623", "H -3.374 0.500 0.404", "H -0.444 -0.401 -1.801", "H -1.971 -0.774 3.333"], "intermediate 5": ["N 1.454 0.060 2.108", "Si 1.090 0.075 0.195", "F 2.700 -0.471 -0.068", "F 1.690 1.697 0.173", "N 0.875 0.186 -1.747", "Si 1.070 1.775 -2.544", "O -0.524 0.666 0.453", "N -1.830 -0.660 -2.418", "O 0.488 -1.540 0.233", "O -2.435 -0.807 1.569", "O -0.672 -1.465 3.575", "H 0.733 -0.458 2.637", "H 1.497 1.005 2.499", "H 1.519 -0.492 -2.170", "H 2.476 2.214 -2.459", "H 0.706 1.595 -3.971", "H 0.137 2.738 -1.928", "H -0.576 1.622 0.573", "H -2.161 -1.346 -1.736", "H -1.389 -1.246 2.930", "H -1.987 -1.065 -3.344", "H -2.455 0.146 -2.343", "H 2.354 -0.382 2.316", "H 1.182 -2.196 0.092", "H -1.758 -0.222 1.124", "H -3.155 -0.213 1.828", "H -0.090 -0.175 -1.977", "H -0.941 -1.041 4.403"], "saddle 6": ["N 1.194 1.712 0.592", "Si -0.703 1.446 0.374", "F -2.289 1.077 -0.058", "F -0.513 2.248 -1.090", "N -0.110 -0.464 -1.348", "Si 0.291 0.058 -2.960", "O -1.022 2.747 1.399", "N -2.529 -1.797 1.465", "O 1.527 -1.598 1.589", "O -0.552 0.098 1.371", "O 3.144 -0.402 -0.269", "H -1.961 2.952 1.503", "H 1.459 1.645 1.579", "H 3.141 -0.900 -1.099", "H 0.683 -1.060 -3.865", "H 1.439 0.992 -2.893", "H -0.896 0.717 -3.550", "H -0.986 -0.982 -1.263", "H 1.179 -2.471 1.354", "H 2.618 -0.951 0.363", "H -2.741 -2.151 0.529", "H 0.749 -0.980 1.515", "H 1.481 2.639 0.267", "H 0.611 -0.996 -0.860", "H -3.411 -1.449 1.849", "H -1.323 -0.550 1.382", "H -2.263 -2.606 2.030", "H 1.782 1.025 0.094"], "the products' complex": ["N -0.774 -0.269 -1.000", "Si 0.063 0.504 -2.535", "F 0.769 1.197 -3.915", "F -1.436 0.737 -3.167", "N 1.263 -0.773 1.097", "Si 2.862 -1.072 0.498", "O 0.671 1.691 -1.532", "N -2.127 -1.213 2.353", "O 0.798 -0.967 -2.782", "O -2.306 1.217 1.138", "O 0.271 2.255 1.202", "H -2.888 -1.477 2.984", "H -1.317 -1.101 -1.247", "H 0.881 -1.452 1.757", "H 3.186 -0.013 -0.487", "H 2.872 -2.402 -0.159", "H 3.932 -1.075 1.536", "H 1.208 2.362 -1.978", "H -2.297 0.334 1.631", "H 1.064 0.173 1.437", "H -1.262 -1.273 2.896", "H -2.073 -1.942 1.638", "H -0.069 -0.563 -0.289", "H -0.662 1.950 1.269", "H -1.418 0.371 -0.515", "H -3.078 1.701 1.465", "H 1.384 -1.001 -3.552", "H 0.483 2.103 0.257"], "saddle 7": ["N -1.579 -1.338 1.280", "Si -0.607 -1.387 -0.154", "F 0.844 -1.334 0.831", "F -2.004 -1.413 -1.147", "N -0.097 0.183 -0.905", "Si -1.212 1.091 -1.951", "O -0.039 -2.747 -0.946", "N 2.110 -0.346 -2.203", "O 2.259 0.486 2.256", "O -1.989 1.393 1.928", "O 0.497 2.375 1.156", "H -2.539 -1.671 1.210", "H -1.159 -1.648 2.155", "H 0.958 -0.068 -1.548", "H -2.508 1.355 -1.295", "H -0.543 2.387 -2.227", "H -1.388 0.365 -3.225", "H 2.141 0.314 3.202", "H 0.818 -3.057 -0.621", "H 2.605 0.508 -2.477", "H 2.739 -0.892 -1.607", "H 1.936 -0.891 -3.051", "H 1.766 -0.231 1.803", "H -2.170 1.422 2.880", "H 0.270 0.827 -0.183", "H 1.142 1.802 1.624", "H -0.382 2.088 1.497", "H -1.869 0.427 1.718"], "intermediate 6": ["N 1.399 1.612 0.852", "Si -0.111 0.874 1.249", "F 0.502 0.253 2.700", "F -1.266 1.718 2.067", "N -0.913 1.665 -0.407", "Si -2.515 1.015 -0.904", "O 0.701 0.987 -2.769", "N -0.329 -2.819 2.121", "O 3.004 -0.438 -0.463", "O 0.603 -1.502 -1.607", "O -0.590 -0.595 0.659", "H 1.457 2.371 0.176", "H 2.059 1.763 1.612", "H -0.967 2.682 -0.281", "H -3.186 2.066 -1.705", "H -3.321 0.714 0.294", "H -2.289 -0.181 -1.735", "H 0.707 0.047 -2.468", "H 1.622 1.277 -2.682", "H -0.474 -1.418 1.257", "H 0.648 -2.999 2.366", "H -0.665 -3.648 1.625", "H 2.471 0.267 -0.025", "H 2.331 -0.967 -0.931", "H 0.147 -2.267 -1.989", "H 0.081 -1.234 -0.809", "H -0.259 1.526 -1.205", "H -0.848 -2.773 3.001"], "saddle 8": ["N 1.467 1.603 0.496", "Si 0.131 0.647 1.027", "F 0.906 0.224 2.471", "F -1.112 1.356 1.848", "N -0.909 1.319 -0.673", "Si -1.729 2.909 -0.598", "O 2.984 -0.111 -1.320", "N 0.719 -2.843 1.771", "O -2.643 -1.377 -0.386", "O 0.693 -1.660 -1.927", "O -0.151 -0.870 0.511", "H 1.359 2.366 -0.168", "H 2.165 1.847 1.196", "H -0.268 1.255 -1.473", "H -1.998 3.382 -1.977", "H -0.833 3.861 0.091", "H -2.997 2.724 0.134", "H 2.262 -0.693 -1.642", "H 2.522 0.477 -0.677", "H 0.285 -1.829 1.158", "H 0.328 -2.900 2.715", "H 1.739 -2.804 1.858", "H -1.722 -1.278 -0.027", "H -2.537 -1.903 -1.191", "H 0.143 -1.225 -2.596", "H 0.326 -1.354 -1.055", "H -1.608 0.584 -0.845", "H 0.479 -3.708 1.279"], "intermediate 7": ["N 1.457 1.588 0.484", "Si 0.126 0.620 1.017", "F 0.903 0.196 2.462", "F -1.108 1.354 1.830", "N -0.936 1.370 -0.726", "Si -1.740 2.955 -0.610", "O 2.976 -0.101 -1.328", "N 0.747 -2.879 1.789", "O -2.643 -1.362 -0.386", "O 0.713 -1.693 -1.880", "O -0.179 -0.864 0.476", "H 1.331 2.362 -0.163", "H 2.145 1.840 1.192", "H -0.288 1.314 -1.519", "H -2.039 3.474 -1.966", "H -0.829 3.892 0.082", "H -2.996 2.769 0.144", "H 2.261 -0.702 -1.633", "H 2.510 0.486 -0.686", "H 0.345 -1.995 1.239", "H 0.326 -2.942 2.721", "H 1.763 -2.794 1.896", "H -1.714 -1.236 -0.041", "H -2.538 -1.888 -1.192", "H 0.161 -1.294 -2.568", "H 0.334 -1.358 -1.015", "H -1.630 0.633 -0.899", "H 0.544 -3.744 1.279"], "saddle 9": ["N 1.440 1.838 0.369", "Si 0.077 0.945 0.953", "F 0.827 0.507 2.392", "F -1.107 1.796 1.699", "N -0.964 1.815 -0.936", "Si -2.514 1.044 -1.294", "O 3.023 0.209 -1.337", "N 1.043 -2.507 1.315", "O -2.447 -1.827 1.382", "O 0.661 -1.212 -2.017", "O -0.343 -0.491 0.394", "H 1.307 2.608 -0.283", "H 2.115 2.114 1.082", "H -1.052 2.827 -0.798", "H -3.322 1.905 -2.196", "H -3.267 0.851 -0.037", "H -2.260 -0.246 -1.966", "H 3.617 -0.315 -0.779", "H 2.494 0.760 -0.699", "H 0.464 -1.651 0.947", "H 0.843 -2.673 2.306", "H 2.046 -2.324 1.208", "H -1.705 -1.279 1.006", "H -3.235 -1.271 1.290", "H 1.546 -0.806 -1.908", "H 0.206 -0.953 -1.173", "H -0.299 1.687 -1.705", "H 0.805 -3.352 0.784"], "intermediate 8": ["N -0.582 2.164 1.210", "Si -0.550 0.131 1.197", "F -0.695 -1.580 1.331", "F -2.195 0.274 1.349", "N 0.407 0.171 2.640", "Si 0.940 -1.198 3.548", "O 0.031 0.153 -0.307", "N 0.365 -2.059 -1.638", "O -1.027 -1.007 -3.947", "O 2.212 1.560 -0.837", "O -1.307 1.179 -2.320", "H 0.355 2.561 1.090", "H -1.140 2.508 0.424", "H -1.163 -0.170 -3.430", "H -0.169 -1.975 4.161", "H 1.786 -0.677 4.656", "H 1.768 -2.150 2.763", "H 0.740 1.069 2.986", "H -0.490 -0.748 -4.710", "H -2.226 1.311 -2.041", "H -0.066 -1.860 -2.563", "H -0.104 -2.859 -1.204", "H -0.980 2.578 2.058", "H 1.356 -2.285 -1.762", "H 1.379 1.039 -0.638", "H 1.939 2.215 -1.496", "H 0.246 -1.161 -1.014", "H -0.832 0.818 -1.507"]}, "run_times": ["search by a learned potential (OrbMol-v2) plus a model of solvation (28 atoms): 847 s on 32 vCPUs (AMD EPYC).", "convergence of saddles, with the descents to their ends, by B3LYP-D4 in C-PCM water, in PySCF, 15 runs (28 atoms): 261 to 851 s each on 8 vCPUs (AMD EPYC, Intel Xeon).", "relaxation of the lowest candidates by B3LYP-D4 in C-PCM water, in PySCF, 11 runs (28 atoms): 150 to 495 s each on 8 vCPUs (AMD EPYC, Intel Xeon).", "vibrations by B3LYP-D4 in C-PCM water, in PySCF, 19 runs (28 atoms): 749 to 1,356 s each on 16 vCPUs (AMD EPYC, Intel Xeon).", "def2-TZVPD single points in PySCF, in four functionals in SMD water, and in ωB97M-V also in C-PCM and a vacuum, 29 runs (3 to 28 atoms): 18 to 1,297 s each on 4 vCPUs (AMD EPYC, Intel Xeon).", "search by a learned potential (OrbMol-v2) plus a model of solvation, 2 runs (12 to 16 atoms): 94 to 433 s each on 16 vCPUs (AMD EPYC).", "relaxation of the lowest candidates by B3LYP-D4 in C-PCM water, in PySCF, 5 runs (3 to 16 atoms): 17 to 155 s each on 4 vCPUs (AMD EPYC).", "vibrations by B3LYP-D4 in C-PCM water, in PySCF, 5 runs (3 to 16 atoms): 7 to 267 s each on 4 vCPUs (AMD EPYC).", "search by a learned potential (OrbMol-v2) plus a model of solvation, 3 runs (3 to 8 atoms): 10 to 170 s each on 4 vCPUs (AMD EPYC)."]}